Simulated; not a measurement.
{"formula": "La2AgSi2", "space_group": "C2/m", "property": "magnetic ground state among collinear orders", "method": {"name": "r²SCAN", "program": "dft", "known_error": "On metals with no moment on V to Ni or in an f shell in our tests, it told rightly whether a magnet has a net moment or is an antiferromagnet in 4 of 7, gave moments to 7 of 18 that have no magnetic order, and made weak magnets' moments several times too large. Its competing phases and elements may have used any of our builds. Put on one zero, their energies agreed within 0.13 meV per atom in nine of ten, but about one magnetic run in fifty ended in another state."}, "notes": ["The moments are spins alone, and a site's is that within a sphere whose radius is about 0.4 of its atom's shortest bond.", "A label such as La1 counts that element's sites, in the structure's order."], "caution": "Some of these results are doubtful; see the notes after them.", "structure": {"cell": {"a": 11.324, "b": 4.465, "c": 11.148, "beta": 119.24}, "sites": [["La", "4i", 0.1084, 0, 0.4115], ["La", "4i", 0.2893, 0, 0.8448], ["Ag", "4i", 0.4362, 0, 0.1813], ["Si", "4i", 0.0389, 0, 0.9187], ["Si", "4i", 0.3924, 0, 0.3918]], "relaxed_in": "r²SCAN", "starting_structure": "a calculated one from the Alexandria database"}, "values": {"magnetic_order": "antiferromagnetic", "kind_of_order_is_decided_in_this_method": true, "net_moment_μB_per_formula_unit": 0.0, "site_moments_μB": {"La1": [0.03, -0.03], "La2": [0.04, -0.04], "Ag": [0.01, -0.01]}, "list_of_orders": [{"order": "the ground state's order (spins opposed in all of the La1–La1 pairs at 3.67 Å, all at 3.80 Å, none of the La1–La2 pairs at 3.96 Å and all of the La2–La2 pairs at 4.29 Å)", "energy_meV_per_magnetic_atom": -7.1}, {"order": "spins opposed in all of the La1–La1 pairs at 3.67 Å, all at 3.80 Å, none of the La1–La2 pairs at 3.96 Å and none of the La2–La2 pairs at 4.29 Å", "energy_meV_per_magnetic_atom": -5.7}, {"order": "spins opposed in all of the La1–La1 pairs at 3.67 Å, none at 3.80 Å, all of the La1–La2 pairs at 3.96 Å and all of the La2–La2 pairs at 4.29 Å", "energy_meV_per_magnetic_atom": -1.7}, {"order": "parallel spins", "energy_meV_per_magnetic_atom": 0}]}, "ground_state": {"method": "r²SCAN", "program": "dft", "energy_above_hull_meV_per_atom": 22}, "notes_on_the_results": {"notes": ["By their coarse meshes of k-points, the list's energies can be several meV off.", "Spins are opposed in all of the La1–La1 pairs at 3.60 Å and in all at 3.83 Å. Each spin is spread over several atoms or lies between them. The spin density's absolute value adds up to 0.61 μB per formula unit, and the moments within atomic spheres, without their signs, to 0.08. The state that counts as parallel spins has a net moment of 0.85 μB per formula unit. DFT often gives a metal weak moments that the real one lacks, so this one's may not be real.", "This is the lowest state found from 25 collinear starts. The list's distances and energies, per La, are from rougher runs with fewer k-points, on the structure relaxed from parallel spins. With the two compared states relaxed and with the full k-points, this state lies 9.3 meV per La below parallel spins. Most of the moment lies outside the spheres of the atoms that count as magnetic, so these energies aren't couplings between those atoms' spins. The list leaves out the starts that lost their opposed spins, or that were compared only on other k-points, and some higher states."]}}